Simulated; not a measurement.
{"formula": "Ba2Au4InGa3", "space_group": "P-4m2", "property": "Mössbauer parameters", "of": {"nucleus": "197Au"}, "method": {"name": "r²SCAN", "program": "dft", "known_error": "Those of linear gold(I) were 11 to 38% too small, and those of square-planar gold(III) up to 1.9 mm/s off, most of all where the measured one is near zero."}, "notes": ["Spin–orbit coupling is left out, which can move the gradients at and beside Au and In. In our tests it moved some heavy elements' by next to nothing, and Bi's in Bi₂Se₃ by over half.", "The line was fitted to shifts from −1.47 to +2.45 mm/s, so one outside that range may be further off."], "caution": "Some of these results are doubtful; see the notes after them.", "values": {"sites": {"Au1": {"isomer_shift_mm_per_s": null, "quadrupole_splitting_mm_per_s": 2.13, "Vzz_1e21_V_per_m2": 20.1, "asymmetry": 0, "Vzz_axis": "along c"}, "Au2": {"isomer_shift_mm_per_s": null, "quadrupole_splitting_mm_per_s": 2.06, "Vzz_1e21_V_per_m2": 19.4, "asymmetry": 0, "Vzz_axis": "along c"}, "Au3": {"isomer_shift_mm_per_s": null, "quadrupole_splitting_mm_per_s": -0.41, "Vzz_1e21_V_per_m2": -3.81, "asymmetry": 0.26, "Vzz_axis": "along c (towards a neighbouring Ga)"}}}, "structure": {"cell": {"a": 4.742, "c": 10.523}, "sites": [["Ba", "2g", 0, 0.5, 0.244], ["Au", "1a", 0, 0, 0], ["Au", "1b", 0.5, 0.5, 0], ["Au", "2g", 0, 0.5, 0.6378], ["In", "1c", 0.5, 0.5, 0.5], ["Ga", "1d", 0, 0, 0.5], ["Ga", "2g", 0, 0.5, 0.8863]], "relaxed_in": "r²SCAN", "starting_structure": "a calculated one from the Alexandria database"}, "ground_state": {"method": "r²SCAN", "program": "dft", "energy_above_hull_meV_per_atom": 6, "magnetic_order": "none"}, "notes_on_the_results": {"notes": ["The parameters are for atoms at rest. Velocities are for the γ ray of 77.3 keV. The splitting has the sign of eQVzz, for the ground level's tabulated quadrupole moment Q of +547 mb (Stone, IAEA, INDC(NDS)-0833, 2021). A site's number counts its element's sites in the structure's order.", "At Au1 the isomer shift comes out as +4.45 mm/s.", "At Au2 the isomer shift comes out as +4.44 mm/s.", "At Au3 the isomer shift comes out as +4.37 mm/s.", "At Au3, a coarser mesh of k-points changes the quadrupole splitting by 0.03 mm/s.", "By Löwdin's projections in the DFT code, Au1's d orbitals hold 9.62 electrons, and dxy + dx²−y² − (dxz + dyz)/2 − dz² is −0.02, with z along the axis of Vzz; Au2's d orbitals hold 9.62 electrons, and dxy + dx²−y² − (dxz + dyz)/2 − dz² is −0.02, with z along the axis of Vzz; Au3's d orbitals hold 9.59 electrons, and dxy + dx²−y² − (dxz + dyz)/2 − dz² is 0.00, with z along the axis of Vzz. These counts move charge from anions to cations, so they compare only between sites with like neighbours, and to about 0.03 electron. A positive imbalance makes Vzz more positive, but uneven p orbitals, which aren't counted, often outweigh it.", "The isomer shift is against a source in Pt, from the density at the nucleus by a straight line that is fitted to the measured shifts of 12 sites. It misses those by nearly a fifth of their range, so the shift isn't given as a value."]}, "run_times": {"this_property": ["r²SCAN single point with electric field gradients (10 atoms, 1,620 k-points): 2.4 min on 4 vCPUs (Intel Xeon).", "r²SCAN single point with electric field gradients on a coarser k-mesh as a check (10 atoms, 768 k-points): 53 s on 4 vCPUs (Intel Xeon).", "r²SCAN single point (10 atoms, 384 k-points): 56 s on 4 vCPUs (AMD EPYC).", "Together these used 17 vCPU-minutes."]}}